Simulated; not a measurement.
{"material": "amorphous NdScO₃ on Si", "family": "amorphous insulators on silicon, germanium and other cubic channels", "design": {"channel": "Si", "host": "Nd", "guest": "Sc", "share": 0.5, "nitrogen": 0}, "what": "one cell of amorphous NdScO₃", "formula": "Nd20Sc20O60", "method": "Quenched from the melt with the learned potential PET-MAD, which also gave the vibrations, and relaxed with its cell in r²SCAN (our DFT code). The gap with vibrations is from one snapshot, so its difference from the gap at rest is noisy. A gap is at Γ. It passes over one filled level for every 20 anions, and up to as many empty ones that are spread over fewer than ten atoms. The optical permittivity is from r²SCAN in VASP.", "check_against_measurements": {"summary": "This method failed its check, against internal photoemission from one group on 12 channels and photoemission from seven groups on silicon. Between channels, a change in the insulator's conduction edge over the channel's valence edge was 0.68 eV off (root mean square), where 0.5 was allowed and predicting no change gives 0.70. A change of insulator was 0.69 eV off for electrons, against 0.64, and 0.87 for holes, against 0.92. Without silica, both were about twice as far off as predicting no change. Against internal photoemission, the conduction edges of insulators other than silica lay 0.5 eV too low on silicon, on average, and 0.5 eV too high on germanium. Barriers for holes were 0.7 eV too high on average, and Al₂O₃'s and HfO₂'s on silicon 0.9 to 2.3 eV too high. Nine of the alloy channels weren't compared, SiGe among them. The channel's gap, which the barrier for electrons subtracts, is unchecked, as are the density, the permittivity and the bonds.", "properties": {}}, "known_limit": "Where our DFT code holds a lanthanide's 4f shell in the core, it uses pslibrary's PAW files with an added f projector. That projector was set by agreement with VASP, so a repeat in VASP isn't wholly independent.", "caveats": ["The learned potential treated Nd as La. DFT has Nd with its 4f shell in the core, so the edges leave out any 4f levels.", "By our own rule, a cell is partly crystallised if its cations' strongest Bragg peak is over half a perfect crystal's. Glassy ones have 0.15 to 0.4 of it, and some lie between.", "The hybrid's gaps of these glasses can miss those of real films by about 2 eV either way. Silica's is 9.9 eV against a measured 8.9 (Afanas'ev and Stesmans, 2000)."], "quench_ps": 14.1, "partly_crystallised": false, "density_g_cm3": 5.469, "optical_permittivity_zz": 4.231, "gap_ev": {"r2scan": 4.175, "hse06": 5.207, "dielectric_dependent_pbe0": 5.826, "dielectric_dependent_pbe0_with_vibrations": 5.479}, "cations": {"Nd": {"anions_around": 6.55, "median_bond_angstrom": 2.409}, "Sc": {"anions_around": 5.85, "median_bond_angstrom": 2.109}}, "largest_force_left_ev_angstrom": 0.048, "structure_from_learned_potential": {"lattice_angstrom": [[11.433, 0.0, 0.0], [0.0, 11.433, 0.0], [0.0, 0.0, 11.433]], "sites_fractional": [["Sc", 0.6335, 0.9333, 0.4275], ["Sc", 0.4735, 0.4602, 0.01], ["O", 0.0953, 0.0978, 0.9312], ["Nd", 0.8219, 0.3949, 0.8545], ["Nd", 0.1091, 0.6186, 0.5457], ["O", 0.8796, 0.2744, 0.7041], ["Sc", 0.5239, 0.2866, 0.8313], ["Nd", 0.4672, 0.1536, 0.5759], ["O", 0.0399, 0.7937, 0.6459], ["O", 0.2971, 0.7411, 0.5973], ["Sc", 0.5998, 0.5868, 0.8147], ["O", 0.6563, 0.5893, 0.2972], ["Sc", 0.7, 0.0455, 0.9785], ["Nd", 0.1522, 0.1501, 0.4097], ["O", 0.4839, 0.4704, 0.4569], ["O", 0.8675, 0.4366, 0.0535], ["O", 0.9135, 0.8634, 0.0885], ["Sc", 0.4875, 0.5068, 0.2839], ["O", 0.2459, 0.0243, 0.2794], ["O", 0.3198, 0.4338, 0.2829], ["Nd", 0.553, 0.7549, 0.1759], ["Nd", 0.8552, 0.6815, 0.6802], ["Sc", 0.8206, 0.2102, 0.402], ["O", 0.8864, 0.6235, 0.2163], ["O", 0.772, 0.8088, 0.5287], ["O", 0.3894, 0.6524, 0.3365], ["O", 0.1578, 0.9575, 0.5044], ["O", 0.2135, 0.5945, 0.8548], ["Nd", 0.2471, 0.3027, 0.1413], ["O", 0.4415, 0.4959, 0.8295], ["Sc", 0.4395, 0.6479, 0.5074], ["O", 0.9117, 0.6092, 0.4696], ["Nd", 0.2342, 0.3861, 0.788], ["O", 0.6255, 0.4128, 0.9176], ["Nd", 0.7565, 0.1099, 0.7202], ["Nd", 0.9986, 0.9136, 0.8852], ["Sc", 0.2104, 0.8825, 0.6571], ["Sc", 0.8008, 0.9374, 0.212], ["O", 0.9247, 0.8441, 0.328], ["Nd", 0.5366, 0.8482, 0.6932], ["O", 0.4172, 0.1933, 0.1707], ["O", 0.7327, 0.5179, 0.7184], ["Sc", 0.802, 0.705, 0.3732], ["Sc", 0.9947, 0.3469, 0.5912], ["Nd", 0.6031, 0.207, 0.2393], ["Sc", 0.7628, 0.7781, 0.9571], ["O", 0.4997, 0.8161, 0.4836], ["O", 0.1176, 0.4097, 0.458], ["O", 0.859, 0.3702, 0.476], ["O", 0.1441, 0.6929, 0.3314], ["O", 0.7782, 0.0361, 0.3715], ["O", 0.3628, 0.3303, 0.9681], ["O", 0.5208, 0.014, 0.3083], ["O", 0.667, 0.6343, 0.0286], ["O", 0.7838, 0.9425, 0.8687], ["O", 0.1988, 0.8906, 0.834], ["O", 0.9553, 0.0352, 0.7236], ["Sc", 0.3036, 0.4071, 0.4597], ["Nd", 0.0473, 0.5579, 0.9746], ["O", 0.0073, 0.5001, 0.6824], ["O", 0.6156, 0.2775, 0.6826], ["Sc", 0.3503, 0.6248, 0.7481], ["O", 0.9645, 0.1527, 0.4844], ["O", 0.2932, 0.511, 0.6071], ["O", 0.8317, 0.1841, 0.9118], ["O", 0.3804, 0.2394, 0.7411], ["Sc", 0.7339, 0.5151, 0.1416], ["Sc", 0.0128, 0.1901, 0.8048], ["O", 0.4395, 0.7419, 0.8456], ["O", 0.6667, 0.8905, 0.0684], ["O", 0.5839, 0.1253, 0.873], ["O", 0.054, 0.3483, 0.9091], ["O", 0.1294, 0.4814, 0.1524], ["O", 0.0732, 0.2468, 0.237], ["O", 0.6201, 0.013, 0.5926], ["O", 0.6427, 0.2442, 0.4367], ["O", 0.5245, 0.6343, 0.6558], ["O", 0.4017, 0.5888, 0.1085], ["Nd", 0.295, 0.8503, 0.3769], ["Nd", 0.3037, 0.788, 0.9872], ["O", 0.5758, 0.4126, 0.1594], ["O", 0.1224, 0.2513, 0.6833], ["O", 0.3692, 0.8357, 0.1854], ["O", 0.9145, 0.7038, 0.8885], ["Nd", 0.6705, 0.4204, 0.5429], ["O", 0.8191, 0.3075, 0.2524], ["Nd", 0.9434, 0.9428, 0.5146], ["Nd", 0.2972, 0.0801, 0.8587], ["Sc", 0.3871, 0.0213, 0.1808], ["Nd", 0.975, 0.4484, 0.3082], ["O", 0.3265, 0.2402, 0.4634], ["O", 0.3631, 0.9873, 0.6782], ["O", 0.6871, 0.7396, 0.8009], ["O", 0.3688, 0.9853, 0.0074], ["Nd", 0.9252, 0.2307, 0.0912], ["O", 0.1418, 0.71, 0.09], ["O", 0.763, 0.0994, 0.1342], ["Sc", 0.2465, 0.6009, 0.2151], ["Sc", 0.0069, 0.7541, 0.2035], ["O", 0.6922, 0.8273, 0.2965]]}, "structure_after_r2scan": {"lattice_angstrom": [[11.044, -0.032, -0.137], [-0.032, 11.466, 0.013], [-0.137, 0.013, 11.377]], "sites_fractional": [["Sc", 0.6288, 0.9328, 0.4313], ["Sc", 0.4695, 0.4621, 0.0084], ["O", 0.1117, 0.0996, 0.9313], ["Nd", 0.8327, 0.3935, 0.8435], ["Nd", 0.1108, 0.616, 0.546], ["O", 0.8804, 0.2692, 0.6972], ["Sc", 0.5263, 0.2941, 0.8307], ["Nd", 0.4669, 0.1512, 0.5851], ["O", 0.0382, 0.7915, 0.6372], ["O", 0.2936, 0.7404, 0.6005], ["Sc", 0.6077, 0.5908, 0.8228], ["O", 0.6586, 0.5903, 0.2822], ["Sc", 0.6858, 0.0455, 0.9833], ["Nd", 0.1573, 0.1376, 0.3931], ["O", 0.493, 0.4678, 0.4593], ["O", 0.8734, 0.444, 0.042], ["O", 0.9164, 0.8751, 0.089], ["Sc", 0.4911, 0.5043, 0.2861], ["O", 0.2238, 0.9983, 0.2697], ["O", 0.3197, 0.4294, 0.2812], ["Nd", 0.5551, 0.7471, 0.1689], ["Nd", 0.857, 0.6858, 0.6789], ["Sc", 0.823, 0.2134, 0.3923], ["O", 0.8908, 0.6314, 0.2122], ["O", 0.7724, 0.8086, 0.5289], ["O", 0.3936, 0.6475, 0.3386], ["O", 0.16, 0.9585, 0.5031], ["O", 0.2164, 0.5931, 0.8596], ["Nd", 0.2344, 0.3099, 0.1326], ["O", 0.4461, 0.4891, 0.8242], ["Sc", 0.4367, 0.6387, 0.5132], ["O", 0.9077, 0.6042, 0.4686], ["Nd", 0.2329, 0.3892, 0.7911], ["O", 0.6359, 0.4151, 0.9265], ["Nd", 0.7562, 0.1074, 0.7285], ["Nd", 0.0021, 0.9224, 0.895], ["Sc", 0.2068, 0.8821, 0.6585], ["Sc", 0.797, 0.9422, 0.2152], ["O", 0.9251, 0.8481, 0.3303], ["Nd", 0.5376, 0.8453, 0.69], ["O", 0.3921, 0.1865, 0.1759], ["O", 0.7373, 0.5204, 0.7188], ["Sc", 0.8024, 0.7078, 0.37], ["Sc", 0.002, 0.3406, 0.5866], ["Nd", 0.5855, 0.2052, 0.2453], ["Sc", 0.7669, 0.784, 0.9578], ["O", 0.4939, 0.815, 0.4872], ["O", 0.118, 0.4164, 0.4548], ["O", 0.8608, 0.3681, 0.4704], ["O", 0.1451, 0.6924, 0.3371], ["O", 0.7776, 0.0369, 0.3739], ["O", 0.3541, 0.3337, 0.967], ["O", 0.5069, 0.0167, 0.319], ["O", 0.6634, 0.6356, 0.019], ["O", 0.7785, 0.9502, 0.8739], ["O", 0.2, 0.8887, 0.8375], ["O", 0.9565, 0.031, 0.7243], ["Sc", 0.3044, 0.4007, 0.4575], ["Nd", 0.0474, 0.5653, 0.9776], ["O", 0.0129, 0.4942, 0.6846], ["O", 0.6198, 0.2763, 0.6852], ["Sc", 0.3518, 0.6249, 0.7512], ["O", 0.972, 0.1551, 0.4782], ["O", 0.2986, 0.5141, 0.6018], ["O", 0.8331, 0.1875, 0.9106], ["O", 0.3778, 0.2417, 0.7432], ["Sc", 0.7297, 0.5029, 0.1297], ["Sc", 0.0184, 0.1888, 0.807], ["O", 0.4477, 0.7369, 0.8505], ["O", 0.6657, 0.8901, 0.0717], ["O", 0.5716, 0.1267, 0.8721], ["O", 0.0575, 0.3494, 0.9121], ["O", 0.1226, 0.4862, 0.1569], ["O", 0.0671, 0.2389, 0.2311], ["O", 0.6238, 0.0112, 0.5974], ["O", 0.6411, 0.2413, 0.4367], ["O", 0.5285, 0.6374, 0.6596], ["O", 0.4014, 0.5913, 0.1055], ["Nd", 0.2981, 0.8423, 0.381], ["Nd", 0.3069, 0.7863, 0.9859], ["O", 0.5669, 0.4038, 0.158], ["O", 0.1278, 0.2498, 0.6864], ["O", 0.3668, 0.8257, 0.1873], ["O", 0.9241, 0.7147, 0.8894], ["Nd", 0.6778, 0.4126, 0.548], ["O", 0.808, 0.3285, 0.2441], ["Nd", 0.9428, 0.9472, 0.5153], ["Nd", 0.3129, 0.0764, 0.8609], ["Sc", 0.375, 0.0119, 0.1819], ["Nd", 0.9701, 0.4609, 0.3096], ["O", 0.3264, 0.2332, 0.4624], ["O", 0.3691, 0.9867, 0.683], ["O", 0.6952, 0.7454, 0.7972], ["O", 0.3878, 0.9746, 0.0086], ["Nd", 0.9124, 0.2447, 0.0918], ["O", 0.1435, 0.7118, 0.0898], ["O", 0.7493, 0.1092, 0.1398], ["Sc", 0.2482, 0.6045, 0.2157], ["Sc", 0.0117, 0.7634, 0.2049], ["O", 0.6858, 0.8299, 0.2979]]}, "run_times": ["r²SCAN and HSE06 on the channel's crystal in our DFT code (8 atoms): 26 s on 16 vCPUs (Intel Xeon).", "melt, quench and vibrations of the glass with PET-MAD, 6 runs (100 atoms): 2,525 to 7,124 s each on 4 vCPUs (AMD EPYC).", "r²SCAN relaxation of the glass in our DFT code, 6 runs (100 atoms): 123 to 867 s each on 16 vCPUs (AMD EPYC, Intel Xeon).", "levels of the glass in our DFT code, once with HSE06 and twice with dielectric-dependent PBE0, 6 runs (100 atoms): 252 to 1,923 s each on 16 vCPUs (AMD EPYC).", "melt and quench of the insulator on the channel with PET-MAD, 10 runs (214 atoms): 1,047 to 3,923 s each on 16 vCPUs (AMD EPYC).", "r²SCAN relaxation of the stack in our DFT code, 10 runs (214 atoms): 173 to 305 s each on 16 vCPUs (AMD EPYC, Intel Xeon)."]}